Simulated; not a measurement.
{"formula": "BaSr5S6", "space_group": "C2/m", "property": "band gap", "method": {"name": "HSE06, without phonons or spin–orbit coupling, but for the values that name the coupling", "program": "dft", "known_error": "In our tests on 150 semiconductors to which it gave 1 to 4 eV, HSE06 missed the measured gap by 0.3 eV on average, and was up to about 1 eV too narrow in ionic ones."}, "notes": ["Coordinates of k are in the reciprocal axes of the conventional cell."], "structure": {"cell": {"a": 7.451, "b": 12.905, "c": 7.448, "beta": 109.5}, "sites": [["Ba", "2a", 0, 0, 0], ["Sr", "2d", 0, 0.5, 0.5], ["Sr", "4g", 0, 0.3331, 0], ["Sr", "4h", 0, 0.1661, 0.5], ["S", "4i", 0.2568, 0, 0.7447], ["S", "8j", 0.2441, 0.329, 0.7456]], "relaxed_in": "r²SCAN+rVV10", "starting_structure": "a calculated one from the Alexandria database"}, "values": {"band_gap_eV": 3.36, "gap_type": "indirect", "valence_top_at": "Γ", "conduction_bottom_at": "zone-boundary point k = (0, 1, 0)", "least_direct_gap_eV": 3.74, "least_direct_gap_at": "zone-boundary point k = (0.5, 0.5, −0.5)", "band_gap_with_spin_orbit_eV": 3.32}, "ground_state": {"method": "r²SCAN+rVV10", "program": "dft", "energy_above_hull_meV_per_atom": 11, "band_gap_eV": 2.76, "magnetic_order": "none"}, "notes_on_the_results": {"notes": ["The gap with spin–orbit coupling is HSE06's, less the 0.04 eV that the coupling takes from the gap in r²SCAN on this structure."]}, "run_times": {"this_property": ["HSE06 single point with band energies, 2 runs (12 atoms, 3×3×3 k-mesh): 16 s (bands at 4 k-points) and 20 s (bands at 1 k-point) on 16 vCPUs (AMD EPYC).", "r²SCAN single point, 2 runs (12 atoms): 10 s (3×3×3 k-mesh) and 22 s (5×5×5 k-mesh) on 4 vCPUs (AMD EPYC).", "r²SCAN single point with band energies (12 atoms, 3×3×3 k-mesh, bands at 77 k-points): 11 s on 16 vCPUs (AMD EPYC).", "r²SCAN single point with band energies (12 atoms, 3×3×3 k-mesh, bands at 18 k-points): 19 s on 4 vCPUs (AMD EPYC).", "r²SCAN+SOC single point with band energies (12 atoms, 3×3×3 k-mesh, with a search for the band edges over many further k-points): 14 s on 16 vCPUs (AMD EPYC).", "Together these used 20 vCPU-minutes.", "Of these, the runs added for a study of the band edges with spin–orbit coupling (methods run: r²SCAN, r²SCAN+SOC) used 10 vCPU-minutes.", "A calculation may also rest on runs that weren't added for it."]}}